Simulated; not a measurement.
{"formula": "Na2BiSbSe4", "space_group": "I-4m2", "property": "spin–orbit splittings at the band edges", "method": {"name": "r²SCAN with spin–orbit coupling", "program": "dft", "known_error": "In our tests on 11 semiconductors with no atom heavier than tellurium, r²SCAN's split-off energies were typically 5% under the measured ones (in Carrier and Wei, arXiv:cond-mat/0403409), while its gaps are usually too narrow, and its spin splittings have had only one test against measurement (Sakano et al., arXiv:1205.3005)."}, "notes": ["The bands, and so the gap, were made self-consistent with spin–orbit coupling, with no atom moved.", "The remaining notes are on the crystal's structure and ground state.", "Without spin–orbit coupling, the gap in r²SCAN+rVV10 of a compound of Pb, Bi or Po can be far wider than the real one, as it is in PbTe and Bi₂Te₃.", "With spin–orbit coupling a gap in r²SCAN+rVV10 is usually too narrow, so it needn't be nearer the real one than the gap without."], "values": {"r²SCAN_gap_without_the_coupling_eV": 0.22, "r²SCAN_gap_with_the_coupling_eV": 0.0}, "structure": {"cell": {"a": 5.815, "c": 11.959}, "sites": [["Na", "2a", 0, 0, 0], ["Na", "2c", 0, 0.5, 0.25], ["Bi", "2b", 0, 0, 0.5], ["Sb", "2d", 0, 0.5, 0.75], ["Se", "4e", 0, 0, 0.2549], ["Se", "4f", 0, 0.5, 0.5114]], "relaxed_in": "r²SCAN+rVV10", "starting_structure": "a calculated one from the Alexandria database"}, "ground_state": {"method": "r²SCAN+rVV10", "program": "dft", "energy_above_hull_meV_per_atom": 36, "magnetic_order": "none"}, "notes_on_the_results": {"notes": ["With the coupling any gap is under 0.05 eV in this functional, so there are no band edges to tell of."]}, "run_times": {"this_property": ["r²SCAN single point, 2 runs (8 atoms): 10 s (75 k-points) and 14 s (200 k-points) on 4 vCPUs (Intel Xeon).", "r²SCAN single point with band energies, 6 runs (8 atoms, 147 k-points): from 10 s (bands at 15 k-points) to 25 s (bands at 71 k-points) on 4 vCPUs (Intel Xeon), summing to 93 s.", "r²SCAN+SOC single point with band energies (8 atoms, 75 k-points, with a search for the band edges over many further k-points): 35 s on 16 vCPUs (Intel Xeon).", "Together these used 17 vCPU-minutes."]}}